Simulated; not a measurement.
{"formula": "ZnSc2O4", "space_group": "Fd-3m", "property": "point defect", "of": {"defect": "interstitial Zn"}, "method": {"name": "HSE06 supercell at one k-point, with the atoms held where r²SCAN left them after a search in PBEsol, and corrected for its size", "program": "VASP 6.6.1, with our DFT code for the band gap and the permittivities, and pydefect 0.10.1 for the correction", "known_error": "This sort of defect wasn't checked systematically, but donors' levels deeper than 0.1 eV were 0.3 eV from measured ones on average, and anion vacancies' 0.5 eV."}, "notes": ["Charges from +2 to 0 were calculated, in a supercell of 84 atoms whose images lie 10.7 Å apart. There, at one mean-value k-point, away from Γ, VASP relaxed seven defect structures with PBEsol, and then, with r²SCAN, the best at each charge that the defect held. A relaxation stops, often at its first step in the second functional, once it is predicted to gain under 4 meV more in the first or 8 meV in the second, and that gain is counted. One that runs out of steps may have up to 50 meV left. The size correction (after Kumagai and Oba) uses a static permittivity of 15.5.", "Only its likeliest places were calculated, so a lower one may have been missed. Only the nearest neighbours are listed, so longer bonds may be left out.", "The remaining notes are on the crystal's structure and ground state.", "The gap in r²SCAN is typically 20 to 30% too narrow, by our tests."], "caution": "Some of these results are doubtful; see the notes after them.", "structure": {"origin_choice": 2, "cell": {"a": 8.727}, "sites": [["Zn", "8a", 0.125, 0.125, 0.125], ["Sc", "16d", 0.5, 0.5, 0.5], ["O", "32e", 0.2587, 0.2587, 0.2587]], "relaxed_in": "r²SCAN", "starting_structure": "a calculated one from the Open Quantum Materials Database"}, "values": {"host_band_gap_eV": 4.88, "stable_charges": [2, 0], "further_charges_may_be_stable": true, "transition_levels": [{"charges": "+2/0", "above_valence_band_eV": 4.51, "below_conduction_band_eV": 0.37}]}, "ground_state": {"method": "r²SCAN", "program": "our DFT code", "energy_above_hull_meV_per_atom": 41, "magnetic_order": "none"}, "notes_on_the_results": {"notes": ["VASP then ran HSE06 on three of the defect's structures and on the perfect cell, with the atoms held. Those are the states that were stable in r²SCAN or might become so, and the hybrid hasn't tested any other charge. The valence-band top is the perfect cell's highest level, moved by r²SCAN's step from its k-point to the true top, and the gap of 4.9 eV is HSE06's by our DFT code.", "As the Fermi level rises through the gap, the defect's charge goes from +2 to 0. (+2/0) lies 4.51 eV above the valence-band top and 0.37 eV below the conduction-band bottom. It takes more than one electron at once (negative U), and there the charge +1 lies 0.26 eV higher by a hydrogen-like estimate. No negative state was found to be stable in the gap.", "Counting from the valence-band top, the study from r²SCAN's energies, in the same gap, has (+2/0) at 4.38 eV.", "At a charge of +2, it has 3 O at 1.91 to 2.06 Å, and one Zn atom has moved 1.4 Å away from it. At a charge of 0, it has 3 O at 1.99 to 2.10 Å and 1 Zn at 2.21 Å, and one Zn atom has moved 0.9 Å away from it.", "No run was made at a negative charge, since the search stops where PBEsol shows no level of the defect's own for more electrons, so such a state isn't ruled out.", "HSE06 often makes so wide a gap too narrow, by a few tenths of an eV or, in the widest, by over 2 eV, so levels may lie further from one edge or both than is given, and one just inside the true gap may be missed."]}, "run_times": {"this_property": ["Our DFT code, r²SCAN single point (14 atoms, 4×4×4 k-mesh): 3 s on 4 vCPUs (AMD EPYC 9R45).", "Our DFT code, HSE06 single point (14 atoms, 3×3×3 k-mesh): 9 s on 16 vCPUs (AMD EPYC).", "Our DFT code, r²SCAN single point with band energies (14 atoms, 5×5×5 k-mesh, bands at 4 k-points): 6 s on 4 vCPUs (Intel Xeon Platinum 8375C).", "Our DFT code, r²SCAN DFPT Γ-point phonons, permittivity and Born charges with their ground state (14 atoms, 4×4×4 k-mesh, further k-points of its own for the field's response): 87 s on 4 vCPUs (Intel Xeon Platinum 8375C).", "pydefect, finite-size charge corrections, 14 runs: 2 to 4 s each on 4 vCPUs (AMD EPYC), summing to 34 s.", "Its runs, timed or not, include those on the perfect crystal, and the semilocal search for the defect's structures."]}}